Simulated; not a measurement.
{"formula": "GdTbAg2S4", "space_group": "Cmm2", "property": "magnetic ground state among collinear orders", "method": {"name": "r²SCAN", "program": "our DFT code", "known_error": "On compounds whose moments are Gd's in our tests, it told rightly whether a magnet has a net moment or is an antiferromagnet in 74 of 88, and gave a net moment to 14 of the 68 antiferromagnets. Its competing phases and elements may have used any of our builds. Put on one zero, their energies agreed within 0.13 meV per atom in nine of ten, but about one magnetic run in fifty ended in another state."}, "notes": ["The moments are spins alone, and a site's is that within a sphere whose radius is about 0.4 of its atom's shortest bond.", "Tb is calculated as trivalent, with its 4f electrons held in the core, so their moment and levels are left out. Its PAW file is pslibrary's, regenerated with an added f projector that was set by agreement with VASP.", "The gap in r²SCAN is typically 20 to 30% too narrow, by our tests."], "caution": "Some of these results are doubtful; see the notes after them.", "structure": {"cell": {"a": 9.284, "b": 9.293, "c": 4.128}, "sites": [["Ag", "4c", 0.25, 0.25, 0], ["Gd", "2a", 0, 0, 0.2346], ["Tb", "2b", 0, 0.5, 0.7681], ["S", "4d", 0.2017, 0, 0.7372], ["S", "4e", 0, 0.3004, 0.2637]], "relaxed_in": "r²SCAN", "starting_structure": "a calculated one from the Open Quantum Materials Database"}, "values": {"magnetic_order_without_the_4f_moments_of_Tb": "antiferromagnetic", "kind_of_order_is_decided_in_this_method": true, "net_moment_without_the_4f_moments_of_Tb_μB_per_formula_unit": 0.0, "site_moments_without_the_4f_moments_of_Tb_μB": {"Gd": [6.96, -6.96]}, "list_of_orders": [{"order": "the ground state's order (spins opposed in all of the Gd–Gd pairs at 4.13 Å and all at 6.57 Å)", "energy_meV_per_magnetic_atom": -1.3}, {"order": "spins opposed in all of the Gd–Gd pairs at 4.13 Å and half at 6.57 Å", "energy_meV_per_magnetic_atom": -1.2}, {"order": "spins opposed in all of the Gd–Gd pairs at 4.13 Å and none at 6.57 Å", "energy_meV_per_magnetic_atom": -1.0}, {"order": "spins opposed in none of the Gd–Gd pairs at 4.13 Å and half at 6.57 Å", "energy_meV_per_magnetic_atom": -0.2}, {"order": "parallel spins", "energy_meV_per_magnetic_atom": 0}]}, "ground_state": {"method": "r²SCAN", "program": "our DFT code", "energy_above_hull_meV_per_atom": 0}, "notes_on_the_results": {"notes": ["By their coarse meshes of k-points, the list's energies can be several meV off.", "Spins are opposed in all of the Gd–Gd pairs at 4.13 Å.", "This is the lowest state found from six collinear starts. The list's distances and energies, per Gd, are from rougher runs with fewer k-points, on the structure relaxed from parallel spins. With the full k-points, and relaxed only where that promised a gain, this state lies 1.2 meV per Gd below parallel spins. Relaxing this order promised next to no gain, so its structure is the one to which the parallel start relaxed. The list leaves out further states, from −0.1 up."]}}